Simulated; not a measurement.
{"formula": "LaPdAuAl2", "space_group": "P4/nmm", "property": "relaxed structure and formation energy", "method": {"name": "r²SCAN", "program": "our DFT code", "known_error": "On alloys and other crystals with few anions or none in our tests, it missed measured formation enthalpies by 0.05 eV per atom and volumes by 1.5% on average. Its competing phases and elements may have used any of our builds. Put on one zero, their energies agreed within 0.13 meV per atom in nine of ten, but about one magnetic run in fifty ended in another state."}, "notes": ["A learned potential took the relaxation's first steps, and DFT finished it. No distortion of lower symmetry was looked for, except any that an order of spins or orbitals brings, so the crystal may be unstable against one.", "The values with spin–orbit coupling rest on a further run, with no atom moved. All the others leave it out. In our tests on six compounds, our DFT code and VASP differed by 0.01 eV per atom on average in the coupling's effect on the formation energy.", "The hull is built from a list of measured and predicted phases of these elements, in the same method. Most of those were relaxed by a learned potential and then loosely by DFT, which in a few left the potential's cell as it was.", "In our tests the cohesive energies of 22 transition metals missed by 0.4 eV per atom on average, and a compound carries its elements' errors in proportion.", "The states at the Fermi level are averaged over about 0.1 eV.", "A label such as Al1 counts that element's sites, in the structure's order.", "The formation energy is relative to double hcp La, fcc Pd (ferromagnetic in r²SCAN, unlike the real metal; the moments lower that metal by about 10 meV per Pd atom), fcc Au and fcc Al."], "structure": {"origin_choice": 2, "cell": {"a": 4.441, "c": 10.317}, "sites": [["La", "2c", 0.25, 0.25, 0.2507], ["Pd", "2c", 0.25, 0.25, 0.623], ["Au", "2a", 0.75, 0.25, 0], ["Al", "2b", 0.75, 0.25, 0.5], ["Al", "2c", 0.25, 0.25, 0.865]], "relaxed_in": "r²SCAN", "before_relaxation": {"source": "a calculated one from the Open Quantum Materials Database", "space_group": "P4/nmm", "origin_choice": 2, "cell": {"a": 4.46, "c": 10.364}, "sites": [["La", "2c", 0.25, 0.25, 0.2535], ["Pd", "2c", 0.25, 0.25, 0.6229], ["Au", "2a", 0.75, 0.25, 0], ["Al", "2b", 0.75, 0.25, 0.5], ["Al", "2c", 0.25, 0.25, 0.8634]]}}, "values": {"formation_energy_eV_per_atom": -0.834, "energy_above_hull_meV_per_atom": 42, "cohesive_energy_eV_per_atom": 4.56, "band_gap_eV": 0.0, "states_at_fermi_level_per_eV_per_atom": 0.7, "unenhanced_sommerfeld_coefficient_mJ_per_K2_per_mol_of_atoms": 1.64, "density_g_per_cm3": 8.1, "volume_Å3_per_atom": 20.35, "magnetic_order": "none", "formation_energy_with_spin_orbit_eV_per_atom": -0.846, "band_gap_with_spin_orbit_eV": 0.0, "states_at_fermi_level_with_spin_orbit_per_eV_per_atom": 0.68, "dimensions_of_bonding": 3, "is_polar": false, "nearest_neighbours_Å": {"Pd–Al": 2.5, "Au–Al": 2.62, "La–Al": 3.36}, "neighbours": {"La": "8 Al (4 at 3.36 and 4 at 3.40 Å), 4 Pd at 3.40 Å and 4 Au at 3.41 Å", "Pd": "5 Al (1 at 2.50 and 4 at 2.56 Å) and 4 La at 3.40 Å", "Au": "4 Al at 2.62 Å, 4 Au at 3.14 Å and 4 La at 3.41 Å [distorted cuboctahedron]", "Al1": "4 Pd at 2.56 Å, 4 Al at 3.14 Å and 4 La at 3.40 Å", "Al2": "1 Pd at 2.50 Å, 4 Au at 2.62 Å and 4 La at 3.36 Å"}, "lowest_mixture_of_other_formulas": [{"formula": "La2PdAu3Al4", "space_group": "P-4m2", "share_of_atoms": 0.5, "formation_energy_eV_per_atom": -0.854, "structure_is_from": "Alexandria"}, {"formula": "LaPd2Al3", "space_group": "P6/mmm", "share_of_atoms": 0.3, "formation_energy_eV_per_atom": -0.877, "structure_is_from": "the Materials Project"}, {"formula": "PdAl", "space_group": "P2_13", "share_of_atoms": 0.1, "formation_energy_eV_per_atom": -0.926, "structure_is_from": "the Materials Project"}, {"formula": "LaAu", "space_group": "Cmcm", "share_of_atoms": 0.1, "formation_energy_eV_per_atom": -0.9, "structure_is_from": "the Materials Project"}], "energy_above_that_mixture_meV_per_atom": 39}, "notes_on_the_results": {"notes": ["The crystal lies 42 meV per atom above another structure of this formula, one from OQMD in space group P4/nmm too but with its atoms arranged differently. That structure has a formation energy of −0.876 eV per atom and 20.2 Å³ per atom, and is listed with 10 atoms in its primitive cell. On its own mesh of k-points, that structure's gap is zero in r²SCAN.", "No lower state came from starting with parallel or opposed spins."]}, "run_times": {"relaxation_and_ground_state": ["The learned potential PET-MAD, first guess at the structure, which DFT may not use (10 atoms): 13 s on 4 vCPUs (Intel Xeon).", "Our DFT code, r²SCAN single point, 8 runs (10 atoms): from 8 s (196 k-points, light settings) to 25 s (192 k-points, spin-polarised, light settings) on 4 vCPUs (AMD EPYC), summing to 1.9 min.", "Our DFT code, r²SCAN single point, 4 runs (20 atoms, spin-polarised, light settings): from 10 s (98 k-points) to 23 s (96 k-points) on 16 vCPUs, summing to 64 s.", "Our DFT code, r²SCAN relaxation (10 atoms, 196 k-points, 6 steps): 7 s on 16 vCPUs (AMD EPYC).", "Our DFT code, r²SCAN single point with band energies (10 atoms, 256 k-points, bands at 115 k-points): 6 s on 16 vCPUs (AMD EPYC).", "Our DFT code, r²SCAN single point with density of states (10 atoms, 147 k-points, 1,176-point k-mesh for the density of states): 16 s on 16 vCPUs (Intel Xeon).", "Our DFT code, r²SCAN+SOC single point with density of states (10 atoms, 147 k-points, 1,176-point k-mesh for the density of states): 19 s on 16 vCPUs (AMD EPYC).", "Together these used 38 vCPU-minutes."]}}